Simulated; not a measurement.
{"formula": "Cu2ZrTeS2", "space_group": "C2/m", "property": "refractive index and optical absorption", "method": {"name": "r²SCAN by independent particles, moved to HSE06's gap, without excitons, local fields, phonons or spin–orbit coupling", "program": "dft", "known_error": "In our tests on 54 crystals with direct gaps over 1.2 eV, it missed the refractive index measured below the gap by 3% on average, while Abbe numbers were about a quarter too high, and absorption near the edge was often only half the measured."}, "notes": ["If p, d or f levels of Te form a band edge, spin–orbit coupling mixes them, which can shrink the spread between polarisations.", "The onsets share the error of HSE06's gap. In our tests on nine compounds of Cu with an early transition metal, HSE06 was usually too wide, by 0.3 eV on average, and in two such oxides of Ag it was within 0.25.", "Coordinates of k are in the reciprocal axes of the conventional cell.", "The remaining notes are on the crystal's structure and ground state.", "r²SCAN puts Cu's and Ag's filled d levels too high, so such a compound's gap is typically 0.6 to 1.1 eV too narrow, and can close."], "values": {"refractive_index_at_long_wavelengths": 3.21, "electronic_permittivity": 10.3, "refractive_index_at_589_nm": 3.39, "refractive_index_at_589_nm_by_polarisation": {"along b": 3.18, "nearly perpendicular to the bc plane": 3.35, "at 4° from c": 3.64}, "birefringence_at_long_wavelengths": 0.558, "birefringence_at_589_nm": 0.466, "abbe_number": null, "onset_of_direct_absorption_at_1_per_μm_eV": 0.96, "onset_above_band_gap_eV": 0.26, "onset_of_direct_absorption_at_10_per_μm_eV": 1.73, "direct_absorption_at_589_nm_per_μm": 16, "efficiency_of_an_ideal_solar_cell_0.5_μm_thick_by_direct_absorption_percent": 19.3}, "structure": {"cell": {"a": 19.519, "b": 3.905, "c": 7.324, "beta": 102.48}, "sites": [["Cu", "4i", 0.0468, 0, 0.163], ["Cu", "4i", 0.2902, 0, 0.5782], ["Zr", "4i", 0.3624, 0, 0.9624], ["Te", "4i", 0.2528, 0, 0.2208], ["S", "4i", 0.0747, 0, 0.8597], ["S", "4i", 0.4104, 0, 0.6835]], "relaxed_in": "r²SCAN", "starting_structure": "a calculated one from the Open Quantum Materials Database"}, "ground_state": {"method": "r²SCAN", "program": "dft", "energy_above_hull_meV_per_atom": 52, "magnetic_order": "none"}, "notes_on_the_results": {"notes": ["Every transition is moved up by 0.43 eV, which makes the least direct gap 0.96 eV, as in HSE06. The band gap in HSE06 is 0.70 eV, and without phonons nothing is absorbed between the two.", "The transition across r²SCAN's least direct gap, at a point near k = (0.5, 0, 0.06), is allowed: its Kane energy 2|p|²/m is 1.34 eV, as a mean over polarisations.", "Some polarisation reaches 1 per μm at 0.96 eV, and at 1.59 eV all of them do, a spread of 0.63 eV. The first polarisation lies along b and the last at 24° from c, 90° apart.", "Up to 8 eV, the mean ε₂, smoothed, has peaks of 3.5 at 1.1 eV, 10 at 3.0 eV, 8.1 at 4.4 eV and 7.4 at 6.4 eV.", "Light of 589 nm lies above the direct gap, so the index there is the real part of a complex one, which we haven't tested and which can change fast with the wavelength. The mean index doesn't rise from 656 nm to 486, where it is 3.54 and 3.31, so it has no Abbe number.", "Sunlight (AM1.5G) offers 60.8 mA/cm² above the band gap of 0.70 eV, of which a film 500 nm thick on a mirror, with no reflection at its front, absorbs 50.4 by direct transitions. With only the radiative loss of a perfect absorber with that gap, a film's efficiency would be 19.3%.", "Spin–orbit coupling, which is left out, narrows the band gap by 0.06 eV, but hardly changes the least direct one."]}, "run_times": {"this_property": ["HSE06 single point with band energies, 4 runs (12 atoms, 80 k-points): from 50 s (bands at 7 k-points) to 63 s (bands at 10 k-points) on 16 vCPUs (AMD EPYC), summing to 3.8 min.", "HSE06 single point (12 atoms, 80 k-points): 4.0 min on 16 vCPUs (AMD EPYC).", "r²SCAN single point with independent-particle optics, 2 runs (12 atoms, 135 k-points): 44 s (1 k-point for the optics, 28 empty bands) and 33 min (62 empty bands) on 4 vCPUs (AMD EPYC).", "Together these used 4.3 vCPU-hours."]}}